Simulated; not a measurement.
{"formula": "LiTl2RhCl6", "space_group": "P-3m1", "property": "effective masses", "method": {"name": "r²SCAN+rVV10 without spin–orbit coupling or phonons, as the bare bands' conductivity masses, averaged over each edge's carriers at 300 K", "program": "The DFT code and BoltzTraP2 26.3.1", "known_error": "We have no test on the edges of a gap that may lie between d levels, whose masses depend strongly on the functional."}, "notes": ["A carrier's mass is the harmonic mean over directions.", "The distance to the next band is the least at one k-point, among the states within 0.1 eV of the edge.", "Spin–orbit coupling on its heavy atoms can change the masses markedly.", "Coordinates of k are in the reciprocal axes of the conventional cell.", "The remaining notes are on the crystal's structure and ground state.", "In our tests on compounds of Rh, Ir, Pd, Pt or Au with oxygen or a halogen, the gap in r²SCAN+rVV10 was typically 30 to 50% narrower than HSE06's, which may itself be too wide."], "structure": {"cell": {"a": 6.807, "c": 5.9}, "sites": [["Li", "1a", 0, 0, 0], ["Tl", "2d", "1/3", "2/3", 0.2853], ["Rh", "1b", 0, 0, 0.5], ["Cl", "6i", 0.1624, 0.8376, 0.7303]], "relaxed_in": "r²SCAN+rVV10", "starting_structure": "a calculated one, made by putting other elements into a structure from the Materials Project or the Crystallography Open Database and relaxing it with the learned potential PET-OMat"}, "values": {"electron_mass_mₑ": 1.5, "electron_masses_by_direction_mₑ": {"in the ab plane": 1.1, "along c": 7.2}, "electron_density_of_states_mass_mₑ": 3.5, "effective_density_of_conduction_states_at_300_K_per_cm3": 1.6e+20, "conduction_bottom_at": "L", "distance_to_the_next_conduction_band_eV": 0.4, "hole_mass_mₑ": 2.3, "hole_masses_by_direction_mₑ": {"in the ab plane": 1.9, "along c": 4.3}, "hole_density_of_states_mass_mₑ": 7.4, "effective_density_of_valence_states_at_300_K_per_cm3": 5e+20, "valence_top_at": "near k = (0.37, 0.25, 0)", "distance_to_the_next_valence_band_eV": 0.0}, "ground_state": {"method": "r²SCAN+rVV10", "program": "dft", "energy_above_hull_meV_per_atom": 0, "magnetic_order": "none"}, "run_times": {"this_property": ["r²SCAN+rVV10 single point with band energies, 2 runs (10 atoms, 48 k-points): 7 s (bands at 1 k-point) and 10 s (bands at 37 k-points) on 4 vCPUs (Intel Xeon).", "r²SCAN+rVV10 single point with band energies, 4 runs (10 atoms, 48 k-points): from 5 s (bands at 194 k-points) to 18 s (bands at 320 k-points) on 16 vCPUs, summing to 46 s.", "BoltzTraP2, band interpolation and Boltzmann transport (10 atoms, 5 bands, 442 irreducible k-points): 4 s on 4 vCPUs (Intel Xeon).", "Together these used 14 vCPU-minutes."]}}